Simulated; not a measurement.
{"formula": "RbIrH2Cl8", "space_group": "P-1", "property": "magnetic ground state among collinear orders", "method": {"name": "r²SCAN+rVV10", "program": "dft", "known_error": "On insulators without a U in our tests, it told rightly whether a magnet has a net moment or is an antiferromagnet in 124 of 135, missed measured ordered moments by 0.4 μB on average, and gave an order to 9 of 22 that really have none. Its competing phases and elements may have used any of our builds. Put on one zero, their energies agreed within 0.13 meV per atom in nine of ten, but about one magnetic run in fifty ended in another state."}, "notes": ["The moments are spins alone, and a site's is that within a sphere whose radius is about 0.4 of its atom's shortest bond. That holds only a third to three quarters of a 4d or 5d ion's spin.", "A label such as Cl1 counts that element's sites, in the structure's order.", "The values with spin–orbit coupling rest on a further run, with no atom moved and the spins started along c. All the others leave it out.", "The ground state's two gaps alone don't show whether spin–orbit coupling has inverted the bands.", "Without a U, the gap in r²SCAN+rVV10 of a compound with moments on an open d shell can be several times too narrow.", "The magnetic orders were compared without spin–orbit coupling, which is strong on Ir, and can change which is lowest."], "caution": "Some of these results are doubtful; see the notes after them.", "values": {"magnetic_order": "antiferromagnetic", "kind_of_order_is_decided_in_this_method": true, "net_moment_μB_per_formula_unit": 0.0, "site_moments_μB": {"Ir": [0.86, -0.86], "Cl1": [0.16, -0.16], "Cl3": [0.05, -0.05], "Cl4": [0.05, -0.05]}, "with_spin_orbit": {"sizes_of_spin_moments_μB": {"Ir": 0.7, "Cl": {"from": 0.0, "to": 0.13}}}, "without_it_on_the_same_k_points": {"sizes_of_spin_moments_μB": {"Ir": 0.86, "Cl": {"from": 0.0, "to": 0.16}}}, "list_of_orders": [{"order": "the ground state's order (spins opposed in all of the Ir–Ir pairs at 5.96 Å, none at 6.19 Å and all at 7.71 Å)", "energy_meV_per_magnetic_atom": -12.8}, {"order": "spins opposed in all of the Ir–Ir pairs at 5.96 Å, none at 6.19 Å and none at 7.71 Å", "energy_meV_per_magnetic_atom": -12.7}, {"order": "spins opposed in all of the Ir–Ir pairs at 5.96 Å, all at 6.19 Å and none at 7.71 Å", "energy_meV_per_magnetic_atom": -1.8}, {"order": "spins opposed in all of the Ir–Ir pairs at 5.96 Å, all at 6.19 Å and all at 7.71 Å", "energy_meV_per_magnetic_atom": -1.8}, {"order": "parallel spins", "energy_meV_per_magnetic_atom": 0}]}, "structure": {"cell": {"a": 5.92, "b": 6.186, "c": 7.757, "alpha": 83.9, "beta": 77.21, "gamma": 79.31}, "sites": [["Rb", "1a", 0, 0, 0], ["Ir", "1f", 0.5, 0, 0.5], ["H", "2i", 0.3778, 0.4121, 0.1977], ["Cl", "2i", 0.1333, 0.1991, 0.5445], ["Cl", "2i", 0.2062, 0.456, 0.1102], ["Cl", "2i", 0.3522, 0.6954, 0.6544], ["Cl", "2i", 0.4531, 0.8888, 0.2351]], "relaxed_in": "r²SCAN+rVV10", "starting_structure": "a calculated one from the Alexandria database"}, "ground_state": {"method": "r²SCAN+rVV10", "program": "dft", "energy_above_hull_meV_per_atom": 19}, "notes_on_the_results": {"notes": ["By their coarse meshes of k-points, the list's energies can be several meV off.", "Spins are opposed in all of the Ir–Ir pairs at 5.92 Å and in none at 6.19 Å. The spins form alternating (101) layers, 5.1 Å apart.", "This is the lowest state found from 13 collinear starts. The list's distances and energies, per Ir, are from rougher runs with fewer k-points, on the structure relaxed from parallel spins. With the two compared states relaxed and with the full k-points, this state lies 14.3 meV per Ir below parallel spins. The list leaves out further states, from +1.8 up.", "By the formula's charges, its Ir has four 5d electrons, and in an octahedron spin–orbit coupling usually leaves such an ion with no moment (J = 0). So the real crystal may well have no moments on Ir, and no order of them. In our tests K₂OsBr₆ and Ba₂YIrO₆ kept their moments even with the coupling, though both are really non-magnetic (Warzanowski et al., doi:10.1103/PhysRevB.108.125120, 2023; and Hammerath et al., arXiv:1707.06027, 2017)."]}}